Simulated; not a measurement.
{"formula": "Mn2FeRh9", "space_group": "P4/mmm", "property": "magnetic ground state among collinear orders", "method": {"name": "r²SCAN", "program": "dft", "known_error": "On metals of V to Ni other than oxides and halides in our tests, it told rightly whether a magnet has a net moment or is an antiferromagnet in 82 of 96, made strong magnets' net moments 14% too large on average, and gave moments to 13 of 22 that have no magnetic order. Its competing phases and elements may have used any of our builds. Put on one zero, their energies agreed within 0.13 meV per atom in nine of ten, but about one magnetic run in fifty ended in another state."}, "notes": ["The moments are spins alone, and a site's is that within a sphere whose radius is about 0.4 of its atom's shortest bond.", "A label such as Rh1 counts that element's sites, in the structure's order.", "r²SCAN puts the magnetic metals Cr, Fe and Co too low in energy beside many of their compounds, so one that has been made can seem unstable, most of all where that element is among its competing phases.", "Plain r²SCAN's moments in the antiferromagnetic metals that we tested were about right where the measured ones are large, but 1 to 2 μB too high where those are about 2 μB or less. Plain r²SCAN also gives moments, small or large, to many metals that have no magnetic order."], "caution": "Some of these results are doubtful; see the notes after them.", "structure": {"cell": {"a": 3.786, "c": 11.412}, "sites": [["Mn", "2g", 0, 0, 0.3325], ["Fe", "1a", 0, 0, 0], ["Rh", "1c", 0.5, 0.5, 0], ["Rh", "2e", 0, 0.5, 0.5], ["Rh", "2h", 0.5, 0.5, 0.3325], ["Rh", "4i", 0, 0.5, 0.1641]], "relaxed_in": "r²SCAN", "starting_structure": "a calculated one from the Alexandria database"}, "values": {"magnetic_order": "antiferromagnetic", "kind_of_order_is_decided_in_this_method": true, "net_moment_μB_per_formula_unit": 0.0, "site_moments_μB": {"Mn": [3.73, -3.73], "Fe": [3.33, -3.33], "Rh1": [0.36, -0.36], "Rh3": [0.06, -0.06], "Rh4": [0.23, -0.23]}, "list_of_orders": [{"order": "the ground state's order (spins opposed in none of the Mn–Mn pairs at 3.79 Å, all of the Fe–Mn pairs at 3.79 Å and all of the Mn–Mn pairs at 3.82 Å)", "energy_meV_per_magnetic_atom": -136}, {"order": "spins opposed in half of the Mn–Mn pairs at 3.79 Å, none of the Fe–Mn pairs at 3.79 Å and none of the Mn–Mn pairs at 3.82 Å", "energy_meV_per_magnetic_atom": -124}, {"order": "Fe opposed to Mn (spins opposed in none of the Mn–Mn pairs at 3.79 Å, all of the Fe–Mn pairs at 3.79 Å and none of the Mn–Mn pairs at 3.82 Å)", "energy_meV_per_magnetic_atom": -119}, {"order": "spins opposed in all of the Mn–Mn pairs at 3.79 Å, none of the Fe–Mn pairs at 3.79 Å and all of the Mn–Mn pairs at 3.82 Å", "energy_meV_per_magnetic_atom": -83}, {"order": "parallel spins", "energy_meV_per_magnetic_atom": 0}]}, "ground_state": {"method": "r²SCAN", "program": "dft", "energy_above_hull_meV_per_atom": 20}, "notes_on_the_results": {"notes": ["By their coarse meshes of k-points, the list's energies can be several meV off.", "Spins are opposed in all of the Fe–Mn pairs at 3.79 Å and in all of the Mn–Mn pairs at 3.82 Å. The spins form alternating (001) layers, 3.8 Å apart.", "This is the lowest state found from 13 collinear starts. The list's distances and energies, per Mn or Fe atom, are from rougher runs with fewer k-points, on the structure relaxed from parallel spins. With the two compared states relaxed and with the full k-points, this state lies 141 meV per Mn or Fe atom below parallel spins. The list leaves out further states, from −112 up."]}}